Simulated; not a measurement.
{"formula": "CuTe2I", "space_group": "P2_1/c", "property": "electric field gradients and quadrupole couplings", "method": {"name": "r²SCAN+rVV10", "program": "dft", "known_error": "In our tests on 74 crystals, 83 quadrupole couplings of various elements lay typically 10% from the measured ones, and within 25% four times in five, though small ones can be far off."}, "notes": ["The gradients are for atoms at rest. Vzz is the tensor's principal value of largest size. A coupling is the size of eQVzz/h, for the isotope's tabulated quadrupole moment Q (Stone, IAEA, INDC(NDS)-0833, 2021). A site's number counts its element's sites in the structure's order.", "Spin–orbit coupling is left out, which can move the gradients at and beside Te and I. In our tests it moved some heavy elements' by next to nothing, and Bi's in Bi₂Se₃ by over half.", "The remaining notes are on the crystal's structure and ground state.", "r²SCAN+rVV10 puts Cu's and Ag's filled d levels too high, so such a compound's gap is typically 0.6 to 1.1 eV too narrow, and can close."], "caution": "Some of these results are doubtful; see the notes after them.", "structure": {"cell": {"a": 8.658, "b": 5.013, "c": 12.852, "beta": 115.95}, "sites": [["Cu", "4e", 0.1909, 0.1422, 0.2507], ["Te", "4e", 0.2819, 0.0076, 0.646], ["Te", "4e", 0.42, 0.7063, 0.854], ["I", "4e", 0.0936, 0.1054, 0.8896]], "relaxed_in": "r²SCAN+rVV10", "starting_structure": "a measured one from the Crystallography Open Database"}, "values": {"sites": {"Cu": {"Vzz_1e21_V_per_m2": -1.35, "asymmetry": 0.93, "Vzz_axis": "at 59° to its shortest bond (to Te)", "isotope": "63Cu", "quadrupole_coupling_size_MHz": 7.16, "highest_NQR_line_MHz": 4.06}, "Te1": {"Vzz_1e21_V_per_m2": -71.3, "asymmetry": 0.47}, "Te2": {"Vzz_1e21_V_per_m2": -65.6, "asymmetry": 0.5}, "I": {"Vzz_1e21_V_per_m2": -16.4, "asymmetry": 0.86, "isotope": "127I", "quadrupole_coupling_size_MHz": 272, "highest_NQR_line_MHz": 73.8}}}, "ground_state": {"method": "r²SCAN+rVV10", "program": "dft", "energy_above_hull_meV_per_atom": 0, "magnetic_order": "none"}, "notes_on_the_results": {"notes": ["By Löwdin's projections, Cu's d orbitals hold 9.82 electrons, and dxy + dx²−y² − (dxz + dyz)/2 − dz² is 0.00, with z along the axis of Vzz. These counts move charge from anions to cations, so they compare only between sites with like neighbours, and to about 0.03 electron. A positive imbalance makes Vzz more positive, but uneven p orbitals, which aren't counted, often outweigh it.", "Where the asymmetry is near 1, Vzz's sign and axis say little.", "The remaining notes are on the crystal's structure and ground state.", "Learned potentials relaxed some other structures of this formula and put them higher, and DFT didn't calculate them, so one may still be lower."]}, "run_times": {"this_property": ["r²SCAN+rVV10 single point with electric field gradients (16 atoms, 80 k-points): 19 s on 16 vCPUs (AMD EPYC).", "r²SCAN+rVV10 single point (16 atoms, 80 k-points): 30 s on 16 vCPUs (AMD EPYC).", "Together these used 13 vCPU-minutes."]}}